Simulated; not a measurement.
{"formula": "TiIr2", "space_group": "Cmmm", "property": "Mössbauer parameters", "of": {"nucleus": "193Ir"}, "method": {"name": "r²SCAN", "program": "dft", "known_error": "These runs use's own PAW data, which differ from the ground state's."}, "notes": ["Spin–orbit coupling is left out, which can move the gradients at and beside Ir. In our tests it moved some heavy elements' by next to nothing, and Bi's in Bi₂Se₃ by over half."], "caution": "Some of these results are doubtful; see the notes after them.", "values": {"sites": {"Ir1": {"isomer_shift_mm_per_s": 0.82, "quadrupole_splitting_mm_per_s": -0.43, "Vzz_1e21_V_per_m2": -2.79, "asymmetry": 0.19, "Vzz_axis": "along c"}, "Ir2": {"isomer_shift_mm_per_s": 0.89, "quadrupole_splitting_mm_per_s": -1.42, "Vzz_1e21_V_per_m2": -9.19, "asymmetry": 0.05, "Vzz_axis": "along a"}, "Ir3": {"isomer_shift_mm_per_s": 0.85, "quadrupole_splitting_mm_per_s": -0.93, "Vzz_1e21_V_per_m2": -5.52, "asymmetry": 0.78, "Vzz_axis": "along b"}}, "mean_isomer_shift_mm_per_s": 0.85}, "structure": {"cell": {"a": 3.867, "b": 11.888, "c": 3.788}, "sites": [["Ti", "4i", 0, 0.3441, 0], ["Ir", "2a", 0, 0, 0], ["Ir", "2c", 0.5, 0, 0.5], ["Ir", "4j", 0, 0.1658, 0.5]], "relaxed_in": "r²SCAN", "starting_structure": "a guess, made by putting other elements into another crystal's structure, and relaxing or resizing it with learned potentials"}, "ground_state": {"method": "r²SCAN", "program": "dft", "energy_above_hull_meV_per_atom": 1, "magnetic_order": "none"}, "notes_on_the_results": {"notes": ["The parameters are for atoms at rest. Velocities are for the γ ray of 73 keV. The splitting has the sign of eQVzz, for the ground level's tabulated quadrupole moment Q of +751 mb (Stone, IAEA, INDC(NDS)-0833, 2021). A site's number counts its element's sites in the structure's order.", "At Ir1, a coarser mesh of k-points changes the quadrupole splitting by 0.03 mm/s.", "By Löwdin's projections in the DFT code, Ir1's d orbitals hold 7.93 electrons, and dxy + dx²−y² − (dxz + dyz)/2 − dz² is +0.04, with z along the axis of Vzz; Ir2's d orbitals hold 7.94 electrons, and dxy + dx²−y² − (dxz + dyz)/2 − dz² is +0.01, with z along the axis of Vzz; Ir3's d orbitals hold 7.95 electrons, and dxy + dx²−y² − (dxz + dyz)/2 − dz² is +0.09, with z along the axis of Vzz. These counts move charge from anions to cations, so they compare only between sites with like neighbours, and to about 0.03 electron. A positive imbalance makes Vzz more positive, but uneven p orbitals, which aren't counted, often outweigh it.", "The isomer shift is against Ir metal, from the density at the nucleus by a straight line that is fitted to the measured shifts of 7 sites. So few sites make the known error itself unsure, and five of them are complex ions, which we calculated in salts of our own choice."]}, "run_times": {"this_property": ["r²SCAN single point with electric field gradients (6 atoms, 4,500 k-points): 77 s on 4 vCPUs (Intel Xeon).", "r²SCAN single point with electric field gradients on a coarser k-mesh as a check (6 atoms, 2,112 k-points): 33 s on 4 vCPUs (Intel Xeon).", "r²SCAN single point (6 atoms, 972 k-points): 51 s on 4 vCPUs (Intel Xeon).", "Together these used 11 vCPU-minutes."]}}